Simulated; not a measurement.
{"formula": "GdZrF7", "space_group": "P2_1", "property": "refractive index and optical absorption", "method": {"name": "r²SCAN by independent particles, moved to HSE06's gap, without excitons, local fields, phonons or spin–orbit coupling", "program": "dft", "known_error": "We have no test on magnets, and in our tests on 54 other crystals with direct gaps over 1.2 eV, it missed the refractive index measured below the gap by 3% on average."}, "notes": ["In a magnet one shift for all transitions is crude, and those within an ion's own shell, which colour many such crystals, are missing. r²SCAN misplaces the f levels of Gd, so the transitions from or to them are unreliable.", "The onsets rest on HSE06's gap, which is too narrow in such halides, and leave out excitons, which lower a real edge and so take back part of that error. In our tests on five, that gap lay from 1.5 eV under the measured edge of absorption to 0.3 above it.", "Coordinates of k are in the reciprocal axes of the conventional cell.", "The remaining notes are on the crystal's structure and ground state.", "The gap of a halide in r²SCAN is typically 25 to 35% too narrow, by our tests.", "r²SCAN can choose the wrong magnetic order, or give one to a crystal that really has none."], "caution": "The crystal's structure or ground state is in some doubt; see the notes after the results.", "structure": {"cell": {"a": 6.127, "b": 5.801, "c": 8.302, "beta": 102.86}, "sites": [["Gd", "2a", 0.1539, 0, 0.1871], ["Zr", "2a", 0.314, 0.9913, 0.7251], ["F", "2a", 0.068, 0.2259, 0.7101], ["F", "2a", 0.0479, 0.3044, 0.0223], ["F", "2a", 0.1008, 0.722, 0.709], ["F", "2a", 0.2647, 0.9982, 0.4779], ["F", "2a", 0.3594, 0.9871, 0.9725], ["F", "2a", 0.4456, 0.2516, 0.2666], ["F", "2a", 0.4375, 0.7272, 0.2545]], "relaxed_in": "r²SCAN", "starting_structure": "a calculated one from the Materials Project"}, "values": {"refractive_index_at_long_wavelengths": 1.48, "electronic_permittivity": 2.18, "refractive_index_at_589_nm": 1.48, "refractive_index_at_589_nm_by_polarisation": {"at 6° from a": 1.48, "along b": 1.48, "nearly perpendicular to the ab plane": 1.49}, "birefringence_at_long_wavelengths": 0.013, "birefringence_at_589_nm": 0.014, "abbe_number": 85, "onset_of_direct_absorption_at_1_per_μm_eV": 8.53, "onset_above_band_gap_eV": 0.08, "onset_of_direct_absorption_at_10_per_μm_eV": 9.15, "direct_absorption_at_589_nm_per_μm": 0, "efficiency_of_an_ideal_solar_cell_0.5_μm_thick_by_direct_absorption_percent": 0.0}, "ground_state": {"method": "r²SCAN", "program": "dft", "energy_above_hull_meV_per_atom": 23, "magnetic_order": "antiferromagnetic", "kind_of_order_is_decided_in_this_method": false}, "notes_on_the_results": {"notes": ["Every transition is moved up by 1.97 eV, which makes the least direct gap 8.46 eV, as in HSE06. That is also its band gap, to within 0.02 eV.", "The transition across r²SCAN's least direct gap, at the zone-boundary point k = (0.5, 0, −0.5), is forbidden or nearly so: its Kane energy 2|p|²/m is under 0.01 eV. The first transition at that point whose mean Kane energy is 1 eV or more lies 1.56 eV higher.", "The polarisations' onsets lie close together: their spread, from where one reaches 1 per μm to where all do, is 0.02 eV.", "Up to 15 eV, the mean ε₂, smoothed by 0.1 eV, has peaks of 2.9 at 10.3 eV and 3.3 at 13.8 eV.", "The remaining notes are on the crystal's structure and ground state.", "Another structure of this formula, one built by analogy in space group P2_1/c, lies 5 meV per atom below the crystal.", "The magnetic order is undecided, since the lowest states are too close to rank with confidence.", "The gap depends on the order: in r²SCAN and on the same k-points, another state, with a net moment of 7.0 μB per formula unit, has a gap that is 0.10 eV narrower."]}, "run_times": {"this_property": ["HSE06 single point with band energies (18 atoms, 18 k-points, bands at 6 k-points, spin-polarised): 39 s on 16 vCPUs (AMD EPYC).", "r²SCAN single point with independent-particle optics (18 atoms, 150 k-points, 75-point k-mesh for the optics, 177 bands, k·p interpolation between the k-points, spin-polarised): 3.9 min on 16 vCPUs (Intel Xeon).", "r²SCAN single point with independent-particle optics (18 atoms, 150 k-points, 1 k-point for the optics, 74 empty bands, spin-polarised): 2.4 min on 16 vCPUs (Intel Xeon).", "Together these used 1.8 vCPU-hours."]}}